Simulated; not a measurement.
{"formula": "ScRuCuIn", "space_group": "Pmmm", "property": "relaxed structure and formation energy", "method": {"name": "r²SCAN", "program": "dft", "known_error": "On alloys and other crystals with few anions or none in our tests, it missed measured formation enthalpies by 0.05 eV per atom and volumes by 1.5% on average. Its competing phases and elements may have used any of our builds. Put on one zero, their energies agreed within 0.13 meV per atom in nine of ten, but about one magnetic run in fifty ended in another state."}, "notes": ["A learned potential took the relaxation's first steps, and DFT finished it. No distortion of lower symmetry was looked for, except any that an order of spins or orbitals brings, so the crystal may be unstable against one.", "The hull is built from a list of measured and predicted phases of these elements, in the same method. Most of those were relaxed by a learned potential and then loosely by DFT, which in a few left the potential's cell as it was.", "In our tests the cohesive energies of 22 transition metals missed by 0.4 eV per atom on average, and a compound carries its elements' errors in proportion.", "The states at the Fermi level are averaged over about 0.1 eV.", "The formation energy is relative to hcp Sc (ferromagnetic in r²SCAN, unlike the real metal; the moments lower that metal by about 40 meV per Sc atom), hcp Ru, fcc Cu and tetragonal In.", "Our list of phases has no other structure of this formula, so none was compared."], "values": {"formation_energy_eV_per_atom": -0.33, "energy_above_hull_meV_per_atom": 67, "cohesive_energy_eV_per_atom": 4.48, "band_gap_eV": 0.0, "states_at_fermi_level_per_eV_per_atom": 0.53, "unenhanced_sommerfeld_coefficient_mJ_per_K2_per_mol_of_atoms": 1.24, "density_g_per_cm3": 8.27, "volume_Å3_per_atom": 16.28, "magnetic_order": "none", "dimensions_of_bonding": 3, "is_polar": false, "nearest_neighbours_Å": {"Cu–In": 2.71, "Sc–Ru": 2.71}, "neighbours": {"Sc": "4 Ru at 2.71 Å, 4 Cu at 2.83 Å, 4 In at 3.12 Å and 2 Sc at 3.35 Å", "Ru": "4 Sc at 2.71 Å, 4 In at 2.83 Å and 4 Cu at 3.12 Å", "Cu": "4 In at 2.71 Å, 4 Sc at 2.83 Å and 4 Ru at 3.12 Å", "In": "4 Cu at 2.71 Å, 4 Ru at 2.83 Å and 4 Sc at 3.12 Å"}, "shortest_distances_of_other_pairs_Å": {"Ru–Ru": 3.35, "Cu–Cu": 3.35, "In–In": 3.35}, "lowest_mixture_of_other_formulas": [{"formula": "ScCu4In", "space_group": "F-43m", "share_of_atoms": 0.375, "formation_energy_eV_per_atom": -0.3, "structure_is_from": "the Materials Project"}, {"formula": "Sc3Ru2In", "space_group": "P4/mmm", "share_of_atoms": 0.26, "formation_energy_eV_per_atom": -0.643, "structure_is_from": "OQMD"}, {"formula": "RuIn3", "space_group": "P4_2/mnm", "share_of_atoms": 0.192, "formation_energy_eV_per_atom": -0.243, "structure_is_from": "the Materials Project"}, {"formula": "ScRu2", "space_group": "P6_3/mmc", "share_of_atoms": 0.173, "formation_energy_eV_per_atom": -0.404, "structure_is_from": "the Materials Project"}], "energy_above_that_mixture_meV_per_atom": 67}, "structure": {"cell": {"a": 3.347, "b": 4.273, "c": 4.554}, "sites": [["Sc", "1a", 0, 0, 0], ["Ru", "1f", 0.5, 0.5, 0], ["Cu", "1d", 0.5, 0, 0.5], ["In", "1g", 0, 0.5, 0.5]], "relaxed_in": "r²SCAN", "before_relaxation": {"source": "a calculated one from the Alexandria database", "space_group": "Pmmm", "cell": {"a": 3.391, "b": 4.304, "c": 4.588}, "sites": [["Sc", "1a", 0, 0, 0], ["Ru", "1f", 0.5, 0.5, 0], ["Cu", "1d", 0.5, 0, 0.5], ["In", "1g", 0, 0.5, 0.5]]}}, "notes_on_the_results": {"notes": ["No lower state came from starting with parallel or opposed spins."]}, "run_times": {"relaxation_and_ground_state": ["The learned potential PET-MAD, first guess at the structure, which DFT may not use (4 atoms): 16 s on 4 vCPUs (AMD EPYC).", "r²SCAN single point, 12 runs: from 8 s (4 atoms, 480 k-points, light settings) to 21 s (8 atoms, 256 k-points, spin-polarised, light settings) on 4 vCPUs (Intel Xeon), summing to 2.7 min.", "r²SCAN relaxation (4 atoms, 576 k-points, 5 steps): 20 s on 4 vCPUs (Intel Xeon).", "r²SCAN relaxation (4 atoms, 3,080 k-points, 5 steps): 26 s on 16 vCPUs (Intel Xeon).", "r²SCAN single point with band energies (4 atoms, 672 k-points, bands at 518 k-points): 14 s on 4 vCPUs (Intel Xeon).", "Together these used 21 vCPU-minutes."]}}